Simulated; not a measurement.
{"formula": "Ba2Y3Se6", "space_group": "C2/m", "property": "relaxed structure and formation energy", "method": {"name": "r²SCAN+rVV10", "program": "dft", "known_error": "On compounds with a large volume per atom in our tests, it missed measured formation enthalpies by 0.06 eV per atom and volumes by 1.7% on average. Its competing phases and elements may have used any of our builds. Put on one zero, their energies agreed within 0.13 meV per atom in nine of ten, but about one magnetic run in fifty ended in another state."}, "notes": ["A learned potential took the relaxation's first steps, and DFT finished it. No distortion of lower symmetry was looked for, except any that an order of spins or orbitals brings, so the crystal may be unstable against one.", "The hull is built from a list of measured and predicted phases of these elements, in the same method. Most of those were relaxed by a learned potential and then loosely by DFT, which in a few left the potential's cell as it was.", "In our tests the cohesive energies of 22 transition metals missed by 0.4 eV per atom on average, and a compound carries its elements' errors in proportion.", "The states at the Fermi level are averaged over about 0.1 eV.", "A label such as Y1 counts that element's sites, in the structure's order.", "The formation energy is relative to bcc Ba, hcp Y (ferromagnetic in r²SCAN+rVV10, unlike the real metal; the moments lower that metal by about 40 meV per Y atom) and trigonal Se.", "Our list of phases has no other structure of this formula, so none was compared."], "values": {"formation_energy_eV_per_atom": -2.257, "energy_above_hull_meV_per_atom": 31, "cohesive_energy_eV_per_atom": 5.32, "band_gap_eV": 0.0, "states_at_fermi_level_per_eV_per_atom": 0.27, "unenhanced_sommerfeld_coefficient_mJ_per_K2_per_mol_of_atoms": 0.63, "density_g_per_cm3": 5.01, "volume_Å3_per_atom": 30.59, "magnetic_order": "none", "dimensions_of_bonding": 3, "is_polar": false, "nearest_neighbours_Å": {"Y–Se": 2.88, "Ba–Se": 3.22}, "neighbours": {"Ba": "6 Se (4 at 3.22 and 2 at 3.23 Å) [BaSe₆ octahedron, angles 81 to 100°]", "Y1": "6 Se (4 at 2.88 and 2 at 2.90 Å) [YSe₆ octahedron]", "Y2": "6 Se (4 at 2.88 and 2 at 2.90 Å) [YSe₆ octahedron]", "Se1": "3 Y (2 at 2.88 and 1 at 2.90 Å) and 2 Ba at 3.22 Å", "Se2": "3 Y (2 at 2.88 and 1 at 2.90 Å) and 2 Ba at 3.22 and 3.23 Å"}, "lowest_mixture_of_other_formulas": [{"formula": "BaY2Se4", "space_group": "Pnma", "share_of_atoms": 0.424, "formation_energy_eV_per_atom": -2.323, "structure_is_from": "the Materials Project"}, {"formula": "Y5Se6", "space_group": "C2/m", "share_of_atoms": 0.333, "formation_energy_eV_per_atom": -2.163, "structure_is_from": "Alexandria"}, {"formula": "BaSe", "space_group": "Fm-3m", "share_of_atoms": 0.242, "formation_energy_eV_per_atom": -2.395, "structure_is_from": "the Materials Project"}], "energy_above_that_mixture_meV_per_atom": 31}, "structure": {"cell": {"a": 7.209, "b": 12.48, "c": 7.856, "beta": 107.8}, "sites": [["Ba", "4g", 0, 0.1669, 0], ["Y", "2c", 0, 0, 0.5], ["Y", "4h", 0, 0.3342, 0.5], ["Se", "4i", 0.2635, 0, 0.2856], ["Se", "8j", 0.2386, 0.1657, 0.7132]], "relaxed_in": "r²SCAN+rVV10", "before_relaxation": {"source": "a calculated one from the Alexandria database", "space_group": "C2/m", "cell": {"a": 7.278, "b": 12.598, "c": 7.934, "beta": 107.76}, "sites": [["Ba", "4g", 0, 0.167, 0], ["Y", "2c", 0, 0, 0.5], ["Y", "4h", 0, 0.3341, 0.5], ["Se", "4i", 0.2631, 0, 0.2865], ["Se", "8j", 0.2376, 0.1663, 0.7121]]}}, "notes_on_the_results": {"notes": ["Through its 6 Se, Ba shares edges with 3 Ba and 6 Y, and corners with 6 Y. Through its 6 Se, each Y shares edges with 4 Ba and 6 Y, and corners with 4 Ba.", "The relaxed crystal is itself among the listed phases, one from Alexandria.", "No lower state came from starting with parallel spins."]}, "run_times": {"relaxation_and_ground_state": ["The learned potential PET-MAD, first guess at the structure, which DFT may not use (11 atoms): 14 s on 4 vCPUs (Intel Xeon).", "r²SCAN+rVV10 single point, 5 runs (11 atoms): from 13 s (100 k-points, light settings) to 59 s (256 k-points) on 4 vCPUs, summing to 2.3 min.", "r²SCAN+rVV10 relaxation (11 atoms, 5×5×5 k-mesh, 4 steps): 43 s on 4 vCPUs (Intel Xeon Platinum 8375C).", "r²SCAN+rVV10 single point with band energies (11 atoms, 160 k-points, bands at 215 k-points): 40 s on 4 vCPUs (AMD EPYC 9R45).", "Together these used 16 vCPU-minutes."]}}